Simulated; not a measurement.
{"formula": "C28H12F4N4O2S2", "space_group": "P-1", "property": "refractive index and optical absorption", "method": {"name": "r²SCAN+rVV10 by independent particles, moved to HSE06's gap, without excitons, local fields, phonons or spin–orbit coupling", "program": "dft", "known_error": "In our tests on three crystals of molecules or rare-gas atoms the refractive index was 6 to 9% too high, partly because their relaxed cells are denser than the measured ones."}, "notes": ["Local fields, which are strong in a molecule or a molecular ion, would lower the index most along its bonds, and can halve the birefringence, though they hardly changed a carbonate's.", "The onsets rest on HSE06's gap, which is too narrow in such crystals, and leave out excitons, which lower a real edge and so take back much of that error, or reverse it. In our two tests, that gap lay 0.3 and 0.4 eV above the measured edge of absorption.", "Coordinates of k are in the reciprocal axes of the conventional cell."], "caution": "The crystal's structure or ground state is in some doubt; see the notes after the results.", "structure": {"cell": {"a": 6.832, "b": 7.852, "c": 11.515, "alpha": 70.54, "beta": 84.83, "gamma": 74.28}, "sites": [["C", "2i", 0.0022, 0.2368, 0.2734], ["C", "2i", 0.0288, 0.5415, 0.6104], ["C", "2i", 0.0541, 0.5807, 0.7172], ["C", "2i", 0.0602, 0.3177, 0.4997], ["C", "2i", 0.0883, 0.3567, 0.6027], ["C", "2i", 0.1349, 0.441, 0.8281], ["C", "2i", 0.2565, 0.8968, 0.9849], ["C", "2i", 0.3349, 0.5978, 0.1358], ["C", "2i", 0.3522, 0.67, 0.2281], ["C", "2i", 0.3892, 0.4026, 0.1575], ["C", "2i", 0.4292, 0.5444, 0.3424], ["C", "2i", 0.4593, 0.5795, 0.4515], ["C", "2i", 0.4705, 0.2782, 0.2687], ["C", "2i", 0.4917, 0.3485, 0.3618], ["H", "2i", 0.1568, 0.9652, 0.0445], ["H", "2i", 0.1961, 0.9557, 0.8918], ["H", "2i", 0.307, 0.8185, 0.2145], ["H", "2i", 0.3663, 0.3541, 0.0834], ["H", "2i", 0.409, 0.9155, -0.0136], ["H", "2i", 0.485, 0.8708, 0.7166], ["O", "2i", 0.2667, 0.7021, 0.0215], ["N", "2i", 0.046, 0.0924, 0.2584], ["N", "2i", 0.1999, 0.3328, 0.9212], ["S", "2i", 0.4121, 0.7818, 0.4906], ["F", "2i", 0.1221, 0.1416, 0.5015], ["F", "2i", 0.177, 0.2163, 0.6994]], "relaxed_in": "r²SCAN+rVV10", "starting_structure": "a measured one from the Crystallography Open Database"}, "values": {"refractive_index_at_long_wavelengths": 2.5, "electronic_permittivity": 6.49, "refractive_index_at_589_nm": 1.81, "refractive_index_at_589_nm_by_polarisation": {"at 34° from c": 1.81, "at 38° from a": 1.57, "at 35° from b": 2.15}, "birefringence_at_long_wavelengths": 1.13, "birefringence_at_589_nm": 0.585, "abbe_number": null, "onset_of_direct_absorption_at_1_per_μm_eV": 0.78, "onset_above_band_gap_eV": 0.03, "onset_of_direct_absorption_at_10_per_μm_eV": 1.09, "direct_absorption_at_589_nm_per_μm": 17, "efficiency_of_an_ideal_solar_cell_0.5_μm_thick_by_direct_absorption_percent": 21.9}, "ground_state": {"method": "r²SCAN+rVV10", "program": "dft", "energy_above_hull_meV_per_atom": 408, "magnetic_order": "none"}, "notes_on_the_results": {"notes": ["Every transition is moved up by 0.37 eV, which makes the least direct gap 0.78 eV, as in HSE06. The band gap in HSE06 is 0.75 eV, and without phonons nothing is absorbed between the two.", "The transition across r²SCAN+rVV10's least direct gap, at the zone-boundary point k = (0, 0.5, 0.5), is weak: its Kane energy 2|p|²/m is 0.17 eV, as a mean over polarisations. The first transition at that point whose mean Kane energy is 1 eV or more lies 1.04 eV higher.", "Some polarisation reaches 1 per μm at 0.78 eV, and at 3.28 eV all of them do, a spread of 2.50 eV. The first polarisation lies at 3° from a and the last at 8° from a, 6° apart. In between, the strongest absorption falls back to 0.03 per μm, at 3.14 eV.", "Up to 8 eV, the mean ε₂, smoothed by 0.1 eV, has 6 peaks, of which the lowest in energy and the most prominent are 6.9 at 1.3 eV, 5.4 at 1.9 eV, 5.6 at 3.7 eV and 2.9 at 4.8 eV.", "Light of 589 nm lies above the direct gap, so the index there is the real part of a complex one, which we haven't tested and which can change fast with the wavelength. The mean index doesn't rise from 656 nm to 486, where it is 2.00 and 1.25, so it has no Abbe number.", "The mean indices, the absorption, its onsets and the efficiency are from n and k averaged over the three principal polarisations, whose permittivities are the eigenvalues of the complex tensor. The electronic permittivity is the mean of those eigenvalues in the static limit, and so needn't be the mean index squared. At 589 nm the three polarisations have indices of 1.12, 2.15 and 2.15, and coefficients 4πk/λ of 1.8, 0.03 and 49 per μm. The principal polarisations aren't all linear here, so their indices differ from those of linear ones, which give the birefringence. The onsets that are given for single polarisations are for linear ones, which needn't be these. Where the polarisations differ much, a real film or powder can be far from their mean, depending on its grains' size and orientation. Strong transitions at lower photon energies push at least one polarisation's ε₁ near or below zero there. Local fields and those transitions' lifetimes would move and weaken that resonance, so the values at this wavelength are only rough.", "Sunlight (AM1.5G) offers 57.6 mA/cm² above the band gap of 0.75 eV, of which a film 500 nm thick on a mirror, with no reflection at its front, absorbs 50.7. With only the radiative loss of a perfect absorber with that gap, a film's efficiency would be 21.9%.", "At photon energies where a polarisation has a negative ε₁ and an ε₂ under 0.05, it reflects light and hardly absorbs it, so its k counts as zero in the absorption, the onsets and the efficiency.", "The remaining notes are on the crystal's structure and ground state.", "Its volume ends 7% smaller than in the measured structure from which it began. The calculation leaves out thermal and zero-point expansion.", "In r²SCAN+rVV10, a gap as narrow as this crystal's is often half the real one, or less."]}, "run_times": {"this_property": ["HSE06 single point with band energies (52 atoms, 24 k-points, bands at 4 k-points): 38 s on 32 vCPUs (Intel Xeon).", "r²SCAN+rVV10 single point with independent-particle optics (52 atoms, 75 k-points, 230 bands, k·p interpolation between the k-points): 2.0 min on 16 vCPUs (Intel Xeon).", "r²SCAN+rVV10 single point with independent-particle optics (52 atoms, 75 k-points, 1 k-point for the optics, 58 empty bands): 95 s on 16 vCPUs (Intel Xeon).", "Together these used 78 vCPU-minutes."]}}